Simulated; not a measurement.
{"formula": "CuAlS2", "space_group": "I-42d", "property": "point defect", "of": {"defect": "Al vacancy"}, "method": {"name": "HSE06 supercell at one k-point, with the atoms held where r²SCAN left them after a search in PBEsol, and corrected for its size", "program": "VASP 6.6.1, with our DFT code for the band gap and the permittivities, and pydefect 0.10.1 for the correction", "known_error": "This sort of defect wasn't checked systematically, but donors' levels deeper than 0.1 eV were 0.3 eV from measured ones on average, and anion vacancies' 0.5 eV."}, "notes": ["Charges from +3 to −3 were calculated, in a supercell of 48 atoms whose images lie 9.9 Å apart. There, at one mean-value k-point, away from Γ, VASP relaxed 36 defect structures with PBEsol, and then, with r²SCAN, the best at each charge that the defect held. A relaxation stops, often at its first step in the second functional, once it is predicted to gain under 4 meV more in the first or 8 meV in the second, and that gain is counted. One that runs out of steps may have up to 50 meV left. The size correction (after Kumagai and Oba) uses a static permittivity of 7.8 to 8.1 by axis.", "At a charge of −1 or above, the vacancy's holes can bond the anions around it in many ways. So further starting structures brought those anions together, or moved one towards the empty site. The most promising new structures, if any, were also relaxed in r²SCAN, and count where it finds them clearly lower. A still lower one isn't ruled out.", "Each charge's spin was chosen at a k-point that splits degenerate levels, and in PBEsol unless another came close there, so a higher one may be the true one.", "The remaining notes are on the crystal's structure and ground state.", "r²SCAN puts Cu's and Ag's filled d levels too high, so such a compound's gap is typically 0.6 to 1.1 eV too narrow, and can close."], "caution": "Some of these results are doubtful; see the notes after them.", "structure": {"cell": {"a": 5.295, "c": 10.475}, "sites": [["Cu", "4a", 0, 0, 0], ["Al", "4b", 0, 0, 0.5], ["S", "8d", 0.2569, 0.25, 0.125]], "relaxed_in": "r²SCAN", "starting_structure": "a measured one from the Crystallography Open Database"}, "values": {"host_band_gap_eV": 3.16, "stable_charges": [0, -1, -2, -3], "further_charges_may_be_stable": true, "transition_levels": [{"charges": "0/-1", "above_valence_band_eV": 0.65, "below_conduction_band_eV": 2.51}, {"charges": "-1/-2", "above_valence_band_eV": 1.23, "below_conduction_band_eV": 1.92}, {"charges": "-2/-3", "above_valence_band_eV": 1.69, "below_conduction_band_eV": 1.46}]}, "ground_state": {"method": "r²SCAN", "program": "our DFT code", "energy_above_hull_meV_per_atom": 0, "magnetic_order": "none"}, "notes_on_the_results": {"notes": ["VASP then ran HSE06 on five of the defect's structures and on the perfect cell, with the atoms held. Those are the states that were stable in r²SCAN or might become so, and the hybrid hasn't tested any other charge. The valence-band top is the perfect cell's highest level, moved by r²SCAN's step from its k-point to the true top, and the gap of 3.2 eV is HSE06's by our DFT code.", "As the Fermi level rises through the gap, the defect's charge goes from 0 to −1, then −2, then −3. (0/−1) lies 0.65 eV above the valence-band top and 2.51 eV below the conduction-band bottom. (−1/−2) lies 1.23 eV above the valence-band top and 1.92 eV below the conduction-band bottom. (−2/−3) lies 1.69 eV above the valence-band top and 1.46 eV below the conduction-band bottom. No positive state was found to be stable in the gap (though the crossing (+1/0) lies only 0.35 eV inside the valence band).", "Counting from the valence-band top, the study from r²SCAN's energies, in the same gap, has (0/−1) at 0.19 eV; (−1/−2) at 1.64 eV; (−2/−3) at 2.12 eV. Not all of that study's levels are settled.", "At a charge of −3, its 4 nearest S (at first 2.26 Å away) move about 0.05 Å inwards. At a charge of −2, with one unpaired electron and 60% of the atoms' spin on two S and three Cu, its 4 nearest S (at first 2.26 Å away) move about 0.05 Å inwards. At a charge of −1, with two unpaired electrons, its 4 nearest S (at first 2.26 Å away) move by under 0.05 Å on average. At a charge of 0, with three unpaired electrons, its 4 nearest S (at first 2.26 Å away) move by under 0.05 Å on average.", "The study in r²SCAN has these doubts, which the hybrid hasn't tested. With the Fermi level at the conduction-band bottom, Cu on Al's site and a distant vacancy of Cu together cost 1.9 eV less, so there this vacancy may turn into such a pair.", "HSE06 often makes so wide a gap too narrow, by a few tenths of an eV or, in the widest, by over 2 eV, so levels may lie further from one edge or both than is given, and one just inside the true gap may be missed."]}, "run_times": {"this_property": ["Our DFT code, r²SCAN single point (8 atoms, 75 k-points): 3 s on 4 vCPUs (AMD EPYC 9R45).", "Our DFT code, HSE06 single point with band energies (8 atoms, 75 k-points, bands at 2 k-points): 1.7 min on 16 vCPUs (Intel Xeon).", "Our DFT code, r²SCAN single point with band energies (8 atoms, 147 k-points, bands at 4 k-points): 13 s on 4 vCPUs (Intel Xeon).", "Our DFT code, r²SCAN DFPT Γ-point phonons, permittivity and Born charges with their ground state (8 atoms, 5×5×5 k-mesh, further k-points of its own for the field's response): 4.8 min on 4 vCPUs (AMD EPYC 7R43).", "pydefect, finite-size charge corrections, 52 runs: 2 to 4 s each on 4 vCPUs (AMD EPYC), summing to 1.9 min.", "Its runs, timed or not, include those on the perfect crystal, and the semilocal search for the defect's structures."]}}